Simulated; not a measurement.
{"formula": "AgMg2AlSe4", "space_group": "I-42m", "property": "point defect", "of": {"defect": "Al vacancy"}, "method": {"name": "r²SCAN+rVV10 supercell at one k-point, searched from several starting structures in PBEsol, corrected for its size, and set against HSE06's band edges", "program": "VASP 6.6.1, with our DFT code for the band edges and the permittivity, and pydefect 0.10.1 for the correction", "known_error": "This sort of defect wasn't checked systematically, but donors' levels deeper than 0.1 eV were 0.4 eV from measured ones on average, and anion vacancies' 0.6 eV, and localised holes were up to 0.8 eV too deep; formation energies were 0.5 eV off for Schottky and Frenkel pairs, nearly all in halides, and a like calculation of neutral oxygen vacancies was 0.8 eV off."}, "notes": ["Charges from +3 to −3 were calculated, in a supercell of 48 atoms whose images lie 11.0 Å apart. There, at one mean-value k-point, away from Γ, VASP relaxed 33 defect structures with PBEsol, and then, with r²SCAN+rVV10, the best at each charge that the defect held. A relaxation stops, often at its first step in the second functional, once it is predicted to gain under 4 meV more in the first or 8 meV in the second, and that gain is counted. One that runs out of steps may have up to 50 meV left. The size correction (after Kumagai and Oba) uses a static permittivity of 7.2 to 7.4 by axis.", "The remaining notes are on the crystal's structure and ground state.", "r²SCAN+rVV10 puts Cu's and Ag's filled d levels too high, so such a compound's gap is typically 0.6 to 1.1 eV too narrow, and can close."], "caution": "Some of these results are doubtful; see the notes after them.", "values": {"host_band_gap_eV": 2.91, "stable_charges": [2, 1, 0, -1, -2, -3], "further_charges_may_be_stable": true, "transition_levels": [{"charges": "+2/+1", "above_valence_band_eV": 0.0, "below_conduction_band_eV": 2.9}, {"charges": "+1/0", "above_valence_band_eV": 0.95, "below_conduction_band_eV": 1.96}, {"charges": "0/-1", "above_valence_band_eV": 1.37, "below_conduction_band_eV": 1.54}, {"charges": "-1/-2", "above_valence_band_eV": null, "below_conduction_band_eV": null}, {"charges": "-2/-3", "above_valence_band_eV": 2.4, "below_conduction_band_eV": 0.51, "kind": "hole localised at the defect"}], "formation_energy_with_fermi_level_at_valence_band_top_eV": {"+3": 1.85, "+2": 1.81, "+1": 1.81, "0": 2.76, "-1": 4.13, "-2": 5.7, "-3": 8.1}, "formation_energy_with_fermi_level_in_mid_gap_eV": 2.67, "growth_for_these_energies": {"favours_the_defect": "most", "chemical_potentials_from_elements_at_0_K_eV": {"Al": -2.56}, "in_equilibrium_with": ["the phases into which the crystal would decompose, in its place", "solid MgSe from the Materials Project", "solid AgAlSe₂ from the Materials Project", "solid Ag₂Se from the Materials Project", "solid MgSe₂ from the Materials Project"]}, "opposite_growth": {"chemical_potentials_from_elements_at_0_K_eV": {"Al": -1.68}, "in_equilibrium_with": ["the phases into which the crystal would decompose, in its place", "elemental Ag", "solid MgSe from the Materials Project", "solid AgAlSe₂ from the Materials Project", "solid MgAl₂Se₄ (structure by analogy)"], "adds_to_formation_energy_eV": 0.88}, "unpaired_electrons": {"+2": 1, "+1": 0, "0": 1, "-1": 2, "-2": 1, "-3": 0}, "capture_of_a_carrier": {"charge_before": 0, "captures": "electron", "zero_phonon_line_eV": 1.54, "relaxation_energy_eV": 1.53, "mean_phonon_energy_meV": 19, "huang_rhys_factor": 80.2, "classical_barrier_to_nonradiative_capture_eV": 0.0, "emission_peak_if_radiative_eV": null, "emission_width_at_300_K_eV": null}}, "structure": {"cell": {"a": 5.972, "c": 11.287}, "sites": [["Ag", "2a", 0, 0, 0], ["Mg", "4d", 0, 0.5, 0.25], ["Al", "2b", 0, 0, 0.5], ["Se", "8i", 0.2305, 0.2305, 0.3775]], "relaxed_in": "r²SCAN+rVV10", "starting_structure": "a calculated one from the Alexandria database"}, "ground_state": {"method": "r²SCAN+rVV10", "program": "our DFT code", "energy_above_hull_meV_per_atom": 10, "magnetic_order": "none"}, "notes_on_the_results": {"notes": ["Aligned by the mean electrostatic potential, HSE06's valence-band top lies 0.43 eV below r²SCAN+rVV10's, and its conduction-band bottom 0.12 eV above r²SCAN+rVV10's, whose gap is 2.35 eV with the supercell's settings. Unless it is said below, a deep level stays put while those edges move, so its depth changes by that edge's shift.", "The level (−1/−2) isn't settled, since if the localised hole comes out too deep, it comes out too near the valence band. The crossing (−1/−3) doesn't depend on that, and lies 1.99 eV above the valence-band top. At the level (−2/−3) the hole is localised on and around one Se (one with 1 Ag and 2 Mg neighbours). Its energy is taken from the orbital that it empties, in the distorted cell with that orbital filled, since r²SCAN would spread it out, and moves with the valence-band top from r²SCAN to HSE06.", "At a charge of −3, its 4 nearest Se (at first 2.39 Å away) move about 0.1 Å inwards. At a charge of −1, with two unpaired electrons and 66% of the atoms' spin on four Se, its 4 nearest Se (at first 2.39 Å away) move about 0.15 Å inwards. At a charge of 0, with one unpaired electron and 65% of the atoms' spin on two Se, its 4 nearest Se (at first 2.39 Å away) move by 0.1 to 0.5 Å inwards, and two Se have formed a bond of 2.43 Å. At a charge of +1, its 4 nearest Se (at first 2.39 Å away) move about 0.4 Å inwards, and 4 atoms have between them formed 2 Se–Se bonds of 2.43 Å. At a charge of +2, with one unpaired electron and 84% of the atoms' spin on four Se, one Se atom nearby moves 2.5 Å, into the empty site, and then has 3 Se at 2.49 to 2.53 Å. At a charge of −2 the defect has the localised hole. 34% of its orbital is on one Se, with 29% on another Se and 20% in all on two Ag, up to 6.0 Å away. The first Se's 2 bonds to Mg, of 2.45 Å, lengthen by 0.06 Å, and its bond to Ag, of 2.54 Å, lengthens by 0.07 Å.", "These energies put the crystal 10 meV per atom above its competing phases of other formulas, which is within the functional's error, so it is taken as level with them, which narrows the chemical potentials' range or fixes them.", "At a charge of 0 the defect can capture an electron from the conduction-band bottom, which frees 1.54 eV. The atoms then move, by 13.9 amu^½ Å in mass-weighted distance, and give 1.53 eV to phonons, so the emission peaks at 0.01 eV. Of that relaxation, 0.12 eV is the correction for the cell's size, mostly for the ions' polarisation beyond it. The motion and its forces are only those within the cell. By the forces that set off that motion, the phonons' mean energy is 19 meV, and so the Huang–Rhys factor is 80. That makes the band 0.40 eV wide at half its height in the cold, and 0.68 eV at 300 K. The two states' parabolas cross 0.00 eV up, which is the classical barrier to capture without light. Any error in HSE06's gap passes into these energies. Stiff modes rule the phonons' mean energy, so the Huang–Rhys factor is a lower bound. By these energies so much of what the capture frees goes to phonons that it would hardly give light, so its peak and width are only for information. In our tests in GaN, this method's emission peaks were 0.15 to 0.9 eV too low.", "At a charge of +1 and −1 at least one starting structure didn't settle, or rearranged the whole cell, and is left out. At a charge of −1 or above, the vacancy's holes can bond the anions around it in many ways. So further starting structures brought those anions together, or moved one towards the empty site. The most promising new structures, if any, were also relaxed in r²SCAN+rVV10, and count where it finds them clearly lower. A still lower one isn't ruled out. That near the valence-band top, and at so high a charge, (+2/+1) may not lie in the gap at all, given the error of the correction for the cell's size.", "With the Fermi level at the conduction-band bottom, Mg on Al's site and a distant vacancy of Mg together cost 1.9 eV less, so there this vacancy may turn into such a pair.", "These numbers aren't settled, and are only for information. Counted from the valence-band top, the runs put the level (−1/−2) at 1.58 eV.", "With the Fermi level less than 0.20 eV below the conduction-band bottom its energy is below zero, so it would form until it had pushed the Fermi level back.", "At a charge of +3, where it isn't stable, the last carriers may be the band's own, which only so small a cell holds near the defect. The size correction reaches 2.8 eV, so the energy at a charge of +3 and −3 is less sure. The level (+2/+1) lies inside r²SCAN's own valence band, and would leave the gap if it moved with that edge to HSE06's. The charge −1 is stable by only 0.10 eV, which is within this method's error, so it may not be stable at all. Each charge's spin was chosen at a k-point that splits degenerate levels, and in PBEsol unless another came close there, so a higher one may be the true one. At a charge of +2 it has in effect become Se on Al's site beside a vacancy of Se. No barrier to that change was calculated, so a plain vacancy may persist, with other levels. Only the nearest neighbours are listed, so longer bonds may be left out. HSE06 often makes so wide a gap too narrow, by a few tenths of an eV or, in the widest, by over 2 eV, so levels may lie further from one edge or both than is given, and one just inside the true gap may be missed. The edges' error also passes into the formation energies of charged states, and of those with a shallow or localised carrier."]}, "run_times": {"this_property": ["Our DFT code, r²SCAN single point, 2 runs (8 atoms): 6 s (75 k-points) and 15 s (200 k-points) on 4 vCPUs (Intel Xeon).", "Our DFT code, r²SCAN single point with band energies, 3 runs (8 atoms): from 6 s (75 k-points, bands at 10 k-points) to 13 s (75 k-points, bands at 50 k-points) on 4 vCPUs (Intel Xeon), summing to 28 s.", "Our DFT code, HSE06 single point with band energies (8 atoms, 75 k-points, bands at 1 k-point): 47 s on 16 vCPUs (AMD EPYC).", "Our DFT code, r²SCAN DFPT Γ-point phonons, permittivity and Born charges with their ground state (8 atoms, 75 k-points, further k-points of its own for the field's response): 67 s on 4 vCPUs (Intel Xeon 6975P-C).", "pydefect, finite-size charge corrections, 45 runs: 2 to 4 s each on 4 vCPUs, summing to 1.8 min.", "Its runs, timed or not, include those on the perfect crystal, and any on an element, but not those behind its hull of competing phases."]}}